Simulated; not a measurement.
{"formula": "FeCo5In4", "space_group": "P4/mmm", "property": "Bader charges", "method": {"name": "r²SCAN, with Bader's analysis of the density", "program": "our DFT code", "known_error": "In our tests on over 100 crystals, our DFT code's and VASP's mean charges of an element differed by 0.01 e in the median, and by about 0.3 e at most, in perchlorates, where our DFT code's match a calculation with all the electrons."}, "notes": ["Sites are numbered by element in the order of the structure's list, and are given only where an element's atoms differ by 0.05 e or more.", "A Bader charge is not an oxidation state: in a salt it's usually smaller, and in an alloy it also counts how the atoms share the space.", "Our own script averages the atoms' charges, and gives any maximum of the density on a bond between two like atoms of a non-metal or metalloid to those atoms.", "Electrons between the atoms, as in an electride, count as an atom's unless the density has a maximum there.", "The remaining notes are on the crystal's structure and ground state.", "r²SCAN puts the magnetic metals Cr, Fe and Co too low in energy beside many of their compounds, so one that has been made can seem unstable, most of all where that element is among its competing phases.", "r²SCAN can give a metal moments that are too large, or that the real one lacks, and can choose the wrong order."], "structure": {"cell": {"a": 3.053, "c": 15.374}, "sites": [["Fe", "1a", 0, 0, 0], ["Co", "1d", 0.5, 0.5, 0.5], ["Co", "2h", 0.5, 0.5, 0.0846], ["Co", "2h", 0.5, 0.5, 0.2935], ["In", "2g", 0, 0, 0.1906], ["In", "2g", 0, 0, 0.3961]], "relaxed_in": "r²SCAN", "starting_structure": "a guess, made by putting other elements into a known structure and scaling its cell"}, "values": {"mean_charges_e": {"Fe": 0.31, "Co": -0.28, "In": 0.28}, "charges_of_unlike_sites_e": {"Co1": -0.26, "Co2": -0.25, "Co3": -0.33}, "mean_basin_volumes_Å3": {"Fe": 11.8, "Co": 13.4, "In": 16.1}}, "ground_state": {"method": "r²SCAN", "program": "our DFT code", "energy_above_hull_meV_per_atom": 173, "magnetic_order": "ferrimagnetic"}, "run_times": {"this_property": ["Our DFT code, r²SCAN single point with Bader charges (10 atoms, 676 k-points, spin-polarised): 39 s on 16 vCPUs (AMD EPYC)."]}}